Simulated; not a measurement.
{"film": "Mo", "face": "Mo(110)", "precursor": "MoO2I2", "co_reactants": ["H2O"], "about": "A calculated cycle of thermal atomic layer deposition (ALD), in growth on one face of the film itself, so it says nothing of nucleation on another material. Its values are calculated, and use a measurement only where they say so. The precursor and the process may never have been tried, and volatility wasn't calculated. * marks an adsorbed species, (g) a gas and (s) a solid. Formulas show which atoms are joined, and no multiple bonds.", "caveat": "In rev-vdW-DF2's tests of this slab with Cl, CO and an adatom, a finer k-mesh than the energies' moved an energy of adsorption by up to 0.03 eV (1.5%), a wider cell (where the site was the same) by 0.02 eV (0.8%), and more held layers by 0.02 eV (0.9%), where the percentages are of those energies' mean size.", "series": ["Thermal ALD on Mo(110) with H2O, in which the metal's precursor changes", "Thermal ALD on Mo(110) from MoO2I2, in which the co-reactant changes", "Thermal ALD from MoO2I2 and H2O, in which the film or its face changes"], "conditions": "MoO2I2 at 10 Pa for 2 s, then H2O at 100 Pa for 10 s, each followed by 5 s in vacuum.", "method": {"slab": "The slab was cut from the crystal at rev-vdW-DF2's lattice (a = 3.149 Å), and is 6.7 Å thick, with its lowest 50% of atoms held.", "dft": "Plane-wave PAW DFT in our DFT code. Each adsorbed fragment and each step was calculated alone on a slab about 11 to 14 Å wide. Learned potentials proposed poses and paths, and rev-vdW-DF2 gave the structures and the adsorbates' harmonic vibrations. r²SCAN+rVV10, optB88-vdW and RPBE are single points on those. optB88-vdW is close kin to rev-vdW-DF2, so their agreement shows little. RPBE has no dispersion, and can leave a molecule unbound on those structures, which acts as a false barrier to its landing, so its kinetics means little for bulky precursors.", "network": "The steps were listed by rule: the loss of each ligand, the scissions of small fragments, chosen transfers of H and of ligands, and the ways to volatile products. A step outside that list may be faster. A metal complex or silane that any of our cycles doses is taken only in the pose in which it lands, even where a step makes it on the face. Some have a form that is lower by 0.2 to about 2 eV, so such a step can be far too slow.", "rates": "Harmonic transition-state theory, on the adsorbates' own modes less a saddle's lowest, with those under 50 cm⁻¹ raised to that, and ideal gases with their full entropy. There's no tunnelling, and equivalent paths count once. Diffusion and a molecule's landing in its adsorbed state are assumed to have no barrier. An atom joins or leaves a solid, with no barrier, as a bare adatom. On a flat face a lone one usually lies well above the solid, so the last ligand may leave more easily at a real step or island. A metal atom can also do so with one of the face's O, as at a kink, and in a further run with one halogen. Either can give etching, which may or may not be real. Where DFT's layers of a compound film's own elements, or of Al or Zn, gather into islands, atoms also pass straight between those and the solids, which can speed etching as well as growth, though a step's values are a lone adatom's. Other atoms first have to leave theirs.", "simulation": "Our own mean-field rate equations, with 15 sites a nm² and nothing fitted to measurements, ran from the clean face for up to 100 cycles. Residues can go on building up for thousands, so even a growth that isn't marked as still changing may later fall, or stop. By-products never return, one with a metal, Si or B but no C or H leaves no faster than its vapour pressure in that functional allows (where it isn't also a reactant, and the calculated solids and 100 Pa of O2 can make it up; RPBE's is often many powers of ten above the others', and can give false etching), and the face keeps its structure. In a cycle, residues stay on top and block the face, and a solid that their chemical potentials favour is only noted. The precursor was also run by itself, on the steps that all its cycles on this face share, and once more with its metal's carbides, nitrides, oxides and phosphides free to grow and one atomic layer of the film within reach. Any carbon of its own can also become graphite, with no barrier, in a third such run, and in no other. In those three its own O, and its N except on a nitride, are crowded as its other fragments are. No other solid has a surface of its own, so the model can miss the growth of an oxide that ends a real window. The cycles ended sooner only where they repeated exactly, or were very slow to integrate. Any others are marked as still changing if their deposit varied by over 5% plus 0.005 atoms a nm² in the last 30, unless they swing. A swing's mean can depend on the time steps. Bare foreign adatoms that are under 1e-20 a site name no solid, unless the face also holds islands of them, or bare carbon chains. A gas whose solids weren't calculated is assumed to have another halide's vapour pressure: MoOI4 takes MoOBr4's. In rev-vdW-DF2 at 300 °C, 37 pairs of one metal's like chlorides, bromides and iodides, of which at least one was under 100 Pa, differed by a mean 0.8 powers of ten (6% of the free energy of vaporisation), and Mo's and Rh's fluorides by up to 4.", "crowding": "A fragment's binding weakens as in DFT's layers of it, or of one with the same two or more atoms other than H, and steeply beyond the densest, which a small cell can make too sharp for a large ligand. Any other, and NH3, is raised by the layer's spreading pressure times its van der Waals footprint, and if it's volatile by at most its binding. Any attraction in DFT's layers is left out, unless single atoms gather into islands. A gas with a calculated vapour pressure counts as volatile above 1e-4 Pa, a sharp switch that can itself start or stop the growth. Only this cycle's own layers lend their curves, so another cycle on this face may crowd the same fragment differently. A molecule that may lie on top of the layer takes almost no room, so one that evaporates slowly can pile up past a layer. A metal complex's saddle is raised as its reactants are, and any other by the mean of its two sides. There are no hydrogen bonds between unlike species, so NH3 and H2O are hindered too much. In 5678 of our rev-vdW-DF2 calculations of a fragment or a saddle in a layer of another, made after this rule was chosen, the mean rise was 0.52 eV, and 0.80 eV by this rule, whose mean error was 0.50 eV (77% of the rises' mean size). 40% of those layers were of O, CO, Cl or F, and 75% on pure metals. A full layer can jam, since a step's products need their whole size in it, which can give a false lack of growth. Growth can be very sensitive to those sizes: making one residue 7% smaller cut one cycle's a hundredfold, and giving fragments that differ only in H their own sizes, in place of one, moved some onsets by over 200 K, in several functionals alike. The model also assumes that H crowds only H, that bare metal atoms crowd only each other, that a co-reactant's own O, N, halogen, Si, B, Al or Zn species crowd only each other (but for O beside a halide or oxide precursor), and that all the rest crowd each other. In DFT's layers those groups do crowd each other. The assumption stands in for a real layer's defects and for reactions on top of it, so the groups' amounts can add up to more than a real face holds. One further run has a single group."}, "checks_against_measurements": ["This model missed our pass mark against published processes (70% of each outcome right, and temperatures within 50 K, better than guessing their median and 75% in order). So did an earlier version, whose cases guided its changes. It ran at its own doses, on flat faces, and is fitted to no case, but wasn't built blind to any. Growth counted, self-limited or not, at any temperature that the paper tried, unless one foreign solid stayed favoured. The figures are rev-vdW-DF2's. Its new cases are too few for a pass. Of 6 processes that grew the metal, it grew it in 3, but all of those are just old cases with one more dose. In 6 that grew an oxide or a nitride, it grew no metal, but nothing else either. For 7 precursors, its temperatures of decomposition were a mean 219 K from the published ones (42% of the absolute temperature; +162 K with its sign), or 120 K (23%; +40 K) if their carbon can become graphite, against 85 K for guessing their median. Many of the published ones are only upper bounds, and one is disputed. On the old cases, which are no test of the changes, it grew the metal in 19 of the 24 that did (RPBE in 4, and rev-vdW-DF2 in 2 if every adsorbate crowds every other), and wrongly in 3 of the 11 that didn't. It was off by 78 K (16%; +58 K) in 18 lowest reported temperatures of growth, against 47 K for guessing, and by 267 K (50%; +255 K) in 8 of decomposition, or 126 K (24%; +37 K) with graphite, against 86 K. Temperatures outside 50 to 650 °C count as those ends, and without graphite 9 of the 15 precursors didn't decompose below 650 °C. Most of the processes that grew the metal burn the ligands of Ru, Rh or Ir, and none confirms the model's growth from a chloride, or of a silicide or an aluminide.", "Against the tabulated enthalpies of 26 whole reactions of 12 precursors (halides, carbonyls and RuO₄), for each molecule of precursor, the mean absolute error was 1.57 eV (47% of the mean size) in rev-vdW-DF2, 1.59 (47%) in r²SCAN+rVV10, 1.94 (57%) in optB88-vdW and 1.76 (52%) in RPBE. Every one was too far uphill in every method, so the methods' spread doesn't show this error. VASP repeated three of them in all but RPBE, and was a further 0.05 to 0.36 eV uphill (2% to 13% of the error). In rev-vdW-DF2, 93 differences between them of over 0.3 eV (5.1 on average) were 15% off, and 95% had the right sign. So rev-vdW-DF2 missed our pass mark (0.5 eV and 15%). For 3 that burn two precursors' ligands, the mean absolute error was 5.53 eV (8.9% of the mean size) in rev-vdW-DF2, 4.46 (7.1%) in r²SCAN+rVV10, 5.67 (9.1%) in optB88-vdW and 4.88 (7.8%) in RPBE. So rev-vdW-DF2 missed our pass mark (the same).", "Against 15 barriers of small molecules on Ru, Rh, Ir and NiAl, derived from measurements (three are those of functionals that match molecular beams, one of them RPBE), the mean absolute error was 0.41 eV (46% of the mean size) in rev-vdW-DF2, 0.50 (55%) in r²SCAN+rVV10, 0.35 (39%) in optB88-vdW and 0.16 (18%) in RPBE. On average rev-vdW-DF2 put the 7 from the gas 0.56 eV (77%) too low, the 5 splittings on the surface 0.29 eV (31%) too low and the 3 recombinations 0.28 eV (22%) too high. In rev-vdW-DF2, 29 differences between them of over 0.2 eV (0.87 on average) were 58% off, and 86% had the right sign. So rev-vdW-DF2 missed our pass mark (0.2 eV and 25%, with differences under 50% off and 85% right in sign). RPBE met it. Trends between faces are barely tested. No measured case had a halogen, a precursor or a large ligand, or was on Mo or a silicide.", "Against 9 binding energies of H, O and small molecules on Ru, Rh and Ir, derived from measurements, the mean absolute error was 0.33 eV (29% of the mean size) in rev-vdW-DF2, 0.49 (43%) in r²SCAN+rVV10, 0.33 (29%) in optB88-vdW and 0.29 (25%) in RPBE. In rev-vdW-DF2, all of them were too strong. RPBE's error is mostly that of NH₃ and two alkanes, which it binds too weakly or not at all. In rev-vdW-DF2, 7 differences between them of over 0.2 eV (0.61 on average) were 25% off, and 100% had the right sign. So rev-vdW-DF2 missed our pass mark (0.2 eV and 25%, with differences under 50% off and 85% right in sign). Trends between faces are barely tested. No measured case had a halogen, a precursor or a large ligand, or was on Mo or a compound."], "this_network": {"fragments": 26, "steps": {"with a saddle": 32, "with no saddle on their lowest proposed path": 2, "with an estimated top": 1, "dropped, since a fragment of theirs falls apart by itself": 4, "left out for want of a value": 1}, "layers": 4, "left_out": ["MoI* + H* → Mo* + HI*"]}, "how_steps_are_given": "Each functional's list is the reaction energy and the barrier (electronic, in eV), and log10 of the rate constant per second at 200, 300 and 400 °C. All are for the bare face, and count from reactants that lie apart, so crowding changes them. A rate is the constant times each reactant's coverage, and a landing's is for one site at its dose's pressure. The bonds and the prefactor are rev-vdW-DF2's, and the prefactor goes with the electronic barrier at 300 °C. The lists of fastest steps rank only scissions, chosen transfers and desorption, and not additions or most other reverse steps, which may be faster.", "cycle": {"simulation": "rev-vdW-DF2's at 400 °C", "outcome": "no growth of Mo, with solid MoO2 favoured", "route": "A closed route for one unit of film, which doesn't run at any useful rate. It's pieced together from the commonest steps in any of that simulation's cycles, with a preference for taking up a co-reactant and for ordinary by-products.", "net": {"reaction": "MoO2I2(g) + H2O(g) → Mo(s) + 3/2 O2(g) + 2 HI(g)", "electronic energy, and free energy at 200, 300 and 400 °C with each gas at 1 bar, in eV": {"rev-vdW-DF2": [7.85, 6.7, 6.52, 6.33], "r²SCAN+rVV10": [7.86, 6.71, 6.53, 6.34], "optB88-vdW": [8.07, 6.92, 6.73, 6.54], "RPBE": [7.91, 6.76, 6.57, 6.39]}, "agreement": "The functionals agree on the sign at 300 °C, where they differ by up to 0.21 eV, or 3% of its mean size.", "by_other_methods": {"about": "Enthalpy at 298 K, partly from measurement. The gases and the solid's free atoms are in each method, in Gaussians, with rev-vdW-DF2's vibrations. The atoms condense by their elements' measured enthalpies of sublimation (CRC Handbook, 2000), and a compound forms from its elements in rev-vdW-DF2. It has no spin–orbit coupling, whose lowering of a heavy atom would put deposition further downhill. No rate or simulation uses it. Against the tabulated enthalpies of 12 reductions of gaseous halides and oxides by H₂, the mean absolute error was 0.46 eV (20% of the mean size) in ωB97M-V, 0.55 (23%) in ωB97M(2) and 0.35 (15%) in CCSD(T). So ωB97M-V missed our pass mark (0.5 eV and 15%). On the 26 reactions by which the slabs' methods were checked, the mean absolute error was 0.72 eV (21% of the mean size) in ωB97M-V, 0.85 (25%) in ωB97M(2) and 0.32 (9.4%) in CCSD(T). On the 3 that burn ligands, the mean absolute error was 1.68 eV (2.7% of the mean size) in ωB97M-V, 1.68 (2.7%) in ωB97M(2) and 0.32 (2.1%) in CCSD(T) (on the 1 that gave a value). No scored case had Rh or Ir.", "enthalpy_at_25_°C_eV": {"CCSD(T)": 7.03, "ωB97M-V": 6.19, "ωB97M(2)": 7.37}}}, "doses": [{"dose": "MoO2I2", "sum": "MoO2I2(g) + 2 H* → Mo(s) + 2 HI(g) + 2 O*", "steps": [{"step": "MoO2I2(g) → MoO2I2*", "rev-vdW-DF2": [-6.28, 0.0, 3.6, 3.6, 3.5], "r²SCAN+rVV10": [-7.0, 0.0, 3.6, 3.6, 3.5], "optB88-vdW": [-6.14, 0.0, 3.6, 3.6, 3.5], "RPBE": [-4.01, 0.0, 3.6, 3.6, 3.5]}, {"step": "MoO2I2* → MoO2I* + I*", "rev-vdW-DF2": [-0.36, 0.35, 9.0, 9.6, 10.1], "r²SCAN+rVV10": [-0.3, 0.39, 8.6, 9.3, 9.8], "optB88-vdW": [-0.38, 0.29, 9.6, 10.2, 10.5], "RPBE": [-0.38, 0.33, 9.2, 9.8, 10.3], "bonds_at_the_saddle": "Mo–I 3.85 Å", "log10_prefactor": 12.7}, {"step": "MoO2I* → MoO2* + I*", "rev-vdW-DF2": [-0.18, 0.1, 11.1, 11.3, 11.4], "r²SCAN+rVV10": [-0.19, 0.12, 10.9, 11.1, 11.3], "optB88-vdW": [-0.18, 0.08, 11.4, 11.5, 11.6], "RPBE": [-0.21, 0.06, 11.5, 11.6, 11.7], "bonds_at_the_saddle": "Mo–I 4.12 Å", "log10_prefactor": 12.2}, {"step": "MoO2* → MoO* + O*", "rev-vdW-DF2": [0.02, 10.8, 11.1, 11.3], "r²SCAN+rVV10": [-0.01, 10.8, 11.1, 11.3], "optB88-vdW": [-0.01, 0.15, 11.0, 11.3, 11.5], "RPBE": [-0.07, 0.07, 11.8, 11.9, 12.0], "bonds_at_the_saddle": "Mo–O 3.15 Å", "log10_prefactor": 12.6}, {"step": "MoO* → Mo(s) + O*, as at a kink, with no saddle by assumption", "reaction_energy_eV": {"rev-vdW-DF2": -1.58, "r²SCAN+rVV10": -1.63, "optB88-vdW": -1.51, "RPBE": -1.52}}, {"step": "H* + O* → OH*", "times": "2", "rev-vdW-DF2": [1.12, 1.76, -4.9, -1.6, 0.7], "r²SCAN+rVV10": [1.17, 1.86, -5.9, -2.5, 0.0], "optB88-vdW": [1.12, 1.82, -5.4, -2.1, 0.3], "RPBE": [1.11, 1.74, -4.6, -1.4, 0.8], "bonds_at_the_saddle": "O–H 1.16 Å", "log10_prefactor": 13.9}, {"step": "OH* + I* → HI* + O*", "times": "2", "rev-vdW-DF2": [1.33, 1.43, -0.7, 1.7, 3.4], "r²SCAN+rVV10": [1.49, 1.59, -2.4, 0.3, 2.2], "optB88-vdW": [1.32, 1.44, -0.8, 1.6, 3.3], "RPBE": [1.26, 1.45, -0.9, 1.5, 3.2], "bonds_at_the_saddle": "I–H 1.75 Å, H–O 1.74 Å", "log10_prefactor": 14.3}, {"step": "HI* → HI(g)", "times": "2", "rev-vdW-DF2": [0.91, 0.91, 5.8, 7.4, 8.5], "r²SCAN+rVV10": [1.01, 1.01, 4.8, 6.6, 7.8], "optB88-vdW": [0.89, 0.89, 6.1, 7.6, 8.7], "RPBE": [0.32, 0.32, 12.2, 12.6, 12.9], "log10_prefactor": 15.4}]}, {"dose": "H2O", "sum": "H2O(g) + 2 O* → 3/2 O2(g) + 2 H*", "steps": [{"step": "H2O(g) → H2O*", "rev-vdW-DF2": [-0.68, 0.0, 5.3, 5.2, 5.2], "r²SCAN+rVV10": [-0.79, 0.0, 5.3, 5.2, 5.2], "optB88-vdW": [-0.69, 0.0, 5.3, 5.2, 5.2], "RPBE": [-0.29, 0.0, 5.3, 5.2, 5.2]}, {"step": "H2O* → OH* + H*", "rev-vdW-DF2": [-1.43, 0.37, 9.9, 10.3, 10.5], "r²SCAN+rVV10": [-1.58, 0.37, 9.9, 10.3, 10.5], "optB88-vdW": [-1.45, 0.4, 9.5, 10.0, 10.3], "RPBE": [-1.17, 0.54, 8.1, 8.8, 9.3], "bonds_at_the_saddle": "O–H 1.19 Å", "log10_prefactor": 13.5}, {"step": "OH* → H* + O*", "rev-vdW-DF2": [-1.12, 0.65, 8.0, 8.9, 9.6], "r²SCAN+rVV10": [-1.17, 0.69, 7.6, 8.6, 9.3], "optB88-vdW": [-1.12, 0.7, 7.4, 8.5, 9.2], "RPBE": [-1.11, 0.64, 8.1, 9.0, 9.7], "bonds_at_the_saddle": "O–H 1.16 Å", "log10_prefactor": 14.6}, {"step": "2 O* → O2*, with no saddle by assumption", "times": "3/2", "note": "Many starts of O2* fell apart as they relaxed on the learned potential PET-MAD, so the simulation lets it split and rejoin with no saddle, beside any path that has one. DFT didn't test that.", "reaction_energy_eV": {"rev-vdW-DF2": 6.85, "r²SCAN+rVV10": 7.38, "optB88-vdW": 6.89, "RPBE": 6.29}}, {"step": "O2* → O2(g)", "times": "3/2", "rev-vdW-DF2": [1.65, 1.65, -1.2, 1.7, 3.7], "r²SCAN+rVV10": [1.42, 1.42, 1.2, 3.7, 5.4], "optB88-vdW": [1.7, 1.7, -1.8, 1.2, 3.3], "RPBE": [1.24, 1.24, 3.1, 5.3, 6.8], "log10_prefactor": 16.2}]}]}, "competing_reactions": {"fastest_steps_of_each_reactant_and_ligand": {"MoO2I2*": [{"step": "MoO2I2* → MoO2* + 2 I*, with no saddle by assumption", "note": "Many starts of MoO2I2* fell apart as they relaxed on the learned potential PET-MAD, so the simulation lets it split and rejoin with no saddle, beside any path that has one. DFT didn't test that.", "reaction_energy_eV": {"rev-vdW-DF2": -0.54, "r²SCAN+rVV10": -0.49, "optB88-vdW": -0.56, "RPBE": -0.6}}, {"step": "MoO2I2* → MoO2I* + I*", "values": "as above"}, {"step": "MoO2I2* → MoOI2* + O*", "rev-vdW-DF2": [-0.27, 0.42, 8.5, 9.2, 9.8], "r²SCAN+rVV10": [-0.24, 0.45, 8.2, 9.0, 9.6], "optB88-vdW": [-0.32, 0.4, 8.7, 9.4, 10.0], "RPBE": [-0.33, 0.38, 8.9, 9.6, 10.1], "bonds_at_the_saddle": "Mo–O 2.69 Å", "log10_prefactor": 12.9}, {"step": "MoO2I2* → MoO2I2(g)", "rev-vdW-DF2": [6.28, 6.28, -47.5, -35.9, -27.9], "r²SCAN+rVV10": [7.0, 7.0, -55.2, -42.3, -33.3], "optB88-vdW": [6.14, 6.14, -46.0, -34.7, -26.9], "RPBE": [4.01, 4.01, -23.3, -16.0, -10.9], "log10_prefactor": 19.3}], "H2O*": [{"step": "H2O* + O* → 2 OH*", "rev-vdW-DF2": [-0.32, 0.23, 10.3, 10.5, 10.6], "r²SCAN+rVV10": [-0.41, 0.2, 10.6, 10.8, 10.9], "optB88-vdW": [-0.34, 0.25, 10.1, 10.3, 10.5], "RPBE": [-0.06, 0.45, 7.9, 8.5, 9.0], "bonds_at_the_saddle": "O–H 1.19 Å, H–O 1.23 Å", "log10_prefactor": 12.5}, {"step": "H2O* → OH* + H*", "values": "as above"}, {"step": "H2O* → H2O(g)", "rev-vdW-DF2": [0.68, 0.68, 8.4, 9.4, 10.2], "r²SCAN+rVV10": [0.79, 0.79, 7.2, 8.5, 9.3], "optB88-vdW": [0.69, 0.69, 8.3, 9.4, 10.1], "RPBE": [0.29, 0.29, 12.5, 12.9, 13.1], "log10_prefactor": 15.4}]}, "the_precursor_alone": {"about": "One dose and purge of the precursor on the clean face at 400 °C, in rev-vdW-DF2's simulation.", "gases_given_off_less_taken_up_per_nm2": {"MoO2I2(g)": -11, "MoOI3(g)": 7.0, "I2(g)": 0.067, "MoOI2(g)": 0.014}, "left_on_each_nm2": {"O*": 14}, "doubt": "For its gases to leave at 400 °C, the model's crowding has to weaken their binding: MoOI3's by at least 4.2 eV. On a real face they may stay, or react in another way.", "one_of_its_routes": "MoO2I2(g) → 1/3 Mo(s) + 2/3 MoOI3(g) + 4/3 O*", "steps": [{"step": "MoO2I2(g) → MoO2I2*", "values": "as above"}, {"step": "MoO2I2* → MoOI2* + O*", "times": "2/3", "values": "as above"}, {"step": "MoO2I2* → MoO2* + 2 I*, with no saddle by assumption", "times": "1/3", "values": "as above"}, {"step": "MoOI2* + I* → MoOI3*", "times": "2/3", "rev-vdW-DF2": [0.24, 0.45, 7.8, 8.6, 9.2], "r²SCAN+rVV10": [0.24, 0.51, 7.1, 8.1, 8.7], "optB88-vdW": [0.25, 0.44, 7.9, 8.7, 9.3], "RPBE": [0.32, 0.48, 7.4, 8.3, 9.0], "bonds_at_the_saddle": "Mo–I 3.12 Å", "log10_prefactor": 12.5}, {"step": "MoOI3* → MoOI3(g)", "times": "2/3", "rev-vdW-DF2": [6.97, 6.97, -54.2, -41.4, -32.4], "r²SCAN+rVV10": [7.53, 7.53, -60.1, -46.3, -36.6], "optB88-vdW": [6.79, 6.79, -52.3, -39.8, -31.1], "RPBE": [4.58, 4.58, -28.7, -20.4, -14.5], "log10_prefactor": 19.9}, {"step": "MoO2* → MoO* + O*", "times": "1/3", "values": "as above"}, {"step": "MoO* → Mo(s) + O*, as at a kink, with no saddle by assumption", "times": "1/3", "values": "as above"}]}, "by_thermodynamics": {"about": "Each reactant's most favourable overall reaction by itself or with the film, whatever its rate, among the calculated solids and this network's gases, by rev-vdW-DF2's free energy at 300 °C.", "MoO2I2": {"reaction": "Mo(s) + MoO2I2(g) → MoI2(s) + MoO2(s)", "electronic energy, and free energy at 200, 300 and 400 °C with each gas at 1 bar, in eV": {"rev-vdW-DF2": [-2.69, -1.48, -1.24, -1.01], "r²SCAN+rVV10": [-3.13, -1.92, -1.68, -1.45], "optB88-vdW": [-2.95, -1.74, -1.5, -1.27], "RPBE": [-0.73, 0.47, 0.71, 0.95]}, "agreement": "The functionals disagree on the sign at 300 °C, where they differ by up to 2.39 eV, or 186% of its mean size."}, "H2O": {"reaction": "1/2 Mo(s) + H2O(g) → 1/2 MoO2(s) + H2(g)", "electronic energy, and free energy at 200, 300 and 400 °C with each gas at 1 bar, in eV": {"rev-vdW-DF2": [-0.71, -0.67, -0.63, -0.59], "r²SCAN+rVV10": [-0.76, -0.72, -0.67, -0.63], "optB88-vdW": [-0.9, -0.86, -0.81, -0.77], "RPBE": [-0.23, -0.19, -0.15, -0.11]}, "agreement": "The functionals agree on the sign at 300 °C, where they differ by up to 0.66 eV, or 117% of its mean size."}}, "decomposition_in_the_gas": {"method": "Single points in Gaussian bases in our DFT code, on PBE0-D3(BJ) structures, for the single steps that a search with the learned potential OrbMol-v2 found likeliest. Saddles have transition-state theory's rates, and bonds that break without one a ceiling, from rejoining at every collision. The rates are for 10 Pa of the vapour in 100 Pa of N2, and are forward ones alone, so less is lost where the products rejoin. Surfaces, chains and routes of several steps aren't counted, and can be far faster. Against 5 measured rates of silanes' and aluminium alkyls' eliminations at high pressure, the rates were off by a mean factor of 18.1 in ωB97M-V, 19.8 in PBE0-D3(BJ) and 86.0 in r²SCAN-D4. As free-energy barriers, in ωB97M-V, 8 differences between them of over 0.2 eV (0.68 on average) were 29% off, and 100% had the right sign. So ωB97M-V missed our pass mark (tenfold, with differences under 50% off and 85% right in sign). No transition metal's rate was checked, nor the slowing at low pressure. These rates aren't in the simulation.", "MoO2I2": {"fastest_at_400_°C": "MoO2I2 → MoO2I + I", "log10 of a ceiling on the calculated channels' forward rate per second at 200, 300 and 400 °C": {"ωB97M-V": [-12.8, -8.4, -5.3], "PBE0-D3(BJ)": [-15.4, -10.5, -7.0], "r²SCAN-D4": [-16.6, -11.4, -7.8], "ωB97M(2)": [-16.1, -11.0, -7.5], "CCSD(T)": [-15.3, -10.3, -6.9]}}, "H2O": {"fastest_at_400_°C": "H2O → OH + H", "log10 of a ceiling on the calculated channels' forward rate per second at 200, 300 and 400 °C": {"ωB97M-V": [-45.4, -36.0, -29.4], "PBE0-D3(BJ)": [-44.1, -35.0, -28.5], "r²SCAN-D4": [-44.1, -34.9, -28.5], "ωB97M(2)": [-45.7, -36.3, -29.6], "CCSD(T)": [-45.7, -36.3, -29.6]}}}}, "simulated_growth": {"about": "Simulated every 25 °C. Growth is the metal's atoms a nm² in the last cycle, and counts from 0.15. It's unlimited, as in chemical vapour deposition, if it's over 30 or if a dose of the precursor by itself still deposits over a quarter as much after 200 to 1,900 s of it, on the shared steps, which lack any traps or routes that this cycle's add. That deposit may then still be changing, by tenfold or more. What one reactant deposits otherwise is named at about that share, and etching is a net loss of the metal. Such rates assume an endless supply of gas. Self-limited growth needn't be saturated, since the cycle may clear the residues that stop a reactant by itself. A window is where growth is self-limited, the metal's share of the deposit is within 9 at.% of the film's, the precursor doesn't go on depositing with its residues, and no foreign solid is named. One is named only if it's favoured at the end of every dose (in unlimited growth, of the precursor's), among the elements and the incomplete set of compounds, nearly all binary, that were calculated. The face also has to hold over one atom a nm² of each of its foreign elements, even if only in whole ligands, so a solid may be favoured within a window too. Of several, the one that gains most for each of its atoms is named, though another may be more stable. All four functionals put every checked deposition from a halide, a carbonyl or RuO4 too far uphill, by about half of its enthalpy's mean size, so a lack of growth, or etching, may be false even where they agree.", "doubt": "In rev-vdW-DF2 MoO2I2's dose is over 10,000 times its vapour pressure at 50 to 75 °C, so it would probably just condense there. The model doesn't let it, so any growth there may be false. Near or below the simulated amounts of O*, DFT's layers rebuild the face or react, so their saturation is unsure, and a real face may go on reacting.", "rev-vdW-DF2": {"outcomes": {"50 to 650 °C": "no growth of Mo, with solid MoO2 favoured"}, "°C": [100, 150, 200, 250, 300, 350, 400], "Mo in a cycle": [0, 0, 0, 0, 0, 0, 0], "Mo from the precursor alone": [0, 0, 0, 0, 0.0086, 0, 0], "at_400_°C_where_the_cycles_give_no_growth": {"left_on_each_nm2": {"O*": 14}}}, "r²SCAN+rVV10": {"outcomes": {"50 to 650 °C": "no growth of Mo, with solid MoO2 favoured"}, "°C": [100, 150, 200, 250, 300, 350, 400], "Mo in a cycle": [0, 0, 0, 0, 0, 0, 0], "Mo from the precursor alone": [0, 0, 0, 0.027, 0, 0, 0], "at_400_°C_where_the_cycles_give_no_growth": {"left_on_each_nm2": {"O*": 14}}}, "optB88-vdW": {"outcomes": {"50 to 650 °C": "no growth of Mo, with solid MoO2 favoured"}, "°C": [100, 150, 200, 250, 300, 350, 400], "Mo in a cycle": [0, 0, 0, 0, 0, 0, 0], "Mo from the precursor alone": [0, 0, 0.012, 0.025, 0, 0, 0], "at_400_°C_where_the_cycles_give_no_growth": {"left_on_each_nm2": {"O*": 14}}}, "RPBE": {"outcomes": {"50 to 150 °C": "no growth of Mo", "175 °C": "no growth of Mo, with solid MoO2 favoured", "200 to 625 °C": "no growth of Mo, with solid Mo4O11 favoured", "650 °C": "etching"}, "°C": [100, 150, 200, 250, 300, 350, 400], "Mo in a cycle": [0, 0, 0, 0, 0, 0, 0], "Mo from the precursor alone": [0, 0, 0, 0, 0, 0, 0], "at_400_°C_where_the_cycles_give_no_growth": {"left_on_each_nm2": {"O*": 14}}}, "rev-vdW-DF2, if every adsorbate crowds every other": {"50 °C": "no growth of Mo, with solid MoO2 favoured", "75 to 150 °C": "no growth of Mo", "175 to 650 °C": "no growth of Mo, with solid MoO2 favoured"}, "rev-vdW-DF2, if a metal atom can join or leave the film with one halogen, as at a kink": {"50 to 650 °C": "no growth of Mo, with solid MoO2 favoured"}}, "one_simulated_cycle": {"about": "Cycle 100 of rev-vdW-DF2's simulation at 400 °C, on each nm². Only the largest amounts are given.", "doses": [{"dose": "MoO2I2", "gases_given_off_less_taken_up": {}, "left_after_its_purge": {"O*": 14}}, {"dose": "H2O", "gases_given_off_less_taken_up": {}, "left_after_its_purge": {"O*": 14}}]}, "simulated_window_up_to_400_°C": {"rev-vdW-DF2": "none", "r²SCAN+rVV10": "none", "optB88-vdW": "none", "RPBE": "none", "agreement": "No functional has one.", "rev-vdW-DF2, if every adsorbate crowds every other": "none", "rev-vdW-DF2, if the steps whose tops weren't found have no barrier": "none", "rev-vdW-DF2, if a metal atom can join or leave the film with one halogen, as at a kink": "none"}}